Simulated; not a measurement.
{"formula": "Sr6YAl(BO3)6", "space_group": "R-3", "property": "point defect", "of": {"defect": "Zr on Y's site"}, "method": {"name": "DD-RSH-CAM supercell at one k-point, with the atoms held where r²SCAN left them after a search in PBEsol, and corrected for its size", "program": "VASP 6.6.1, with our DFT code for the band gap and the permittivities, and pydefect 0.10.1 for the correction", "known_error": "Seventeen donors' levels were 0.19 eV from measured ones on average, but the six deeper than 0.1 eV were 0.4 off and the worst 1.7."}, "notes": ["Charges from +1 to −3 were calculated, in a supercell of 128 atoms whose images lie 12.2 Å apart. There, at one mean-value k-point, away from Γ, VASP relaxed 19 defect structures with PBEsol, and then, with r²SCAN, the best at each charge that the defect held. A relaxation stops, often at its first step in the second functional, once it is predicted to gain under 4 meV more in the first or 8 meV in the second, and that gain is counted. One that runs out of steps may have up to 50 meV left. The size correction (after Kumagai and Oba) uses a static permittivity of 10.1 to 10.4 by axis.", "Where Zr has a partly filled d or f shell, its levels are less sure, since its structures and spins come from semilocal functionals, and a hybrid too can misplace such a shell.", "Each charge's spin was chosen at a k-point that splits degenerate levels, and in PBEsol unless another came close there, so a higher one may be the true one. Only the nearest neighbours are listed, so longer bonds may be left out.", "The remaining notes are on the crystal's structure and ground state.", "The gap in r²SCAN is typically 20 to 30% too narrow, by our tests."], "caution": "Some of these results are doubtful; see the notes after them.", "structure": {"cell": {"a": 12.164, "c": 9.089}, "sites": [["Sr", "18f", 0.042, 0.4725, 0.3045], ["Y", "3a", 0, 0, 0], ["Al", "3b", 0, 0, 0.5], ["B", "18f", 0.0573, 0.1901, 0.244], ["O", "18f", 0.0088, 0.2633, 0.195], ["O", "18f", 0.0312, 0.8701, 0.151], ["O", "18f", 0.0413, 0.1494, 0.3884]], "relaxed_in": "r²SCAN", "starting_structure": "a calculated one from the Materials Cloud three-dimensional crystals database, as copied in the data set Massive Atomic Diversity"}, "values": {"host_band_gap_eV": 8.9, "stable_charges": null, "transition_levels": [{"charges": "+1/0", "above_valence_band_eV": 6.63, "below_conduction_band_eV": 2.26}, {"charges": "0/-2", "above_valence_band_eV": null, "below_conduction_band_eV": null}, {"charges": "-2/-3", "above_valence_band_eV": 8.1, "below_conduction_band_eV": 0.79}]}, "ground_state": {"method": "r²SCAN", "program": "our DFT code", "energy_above_hull_meV_per_atom": 0, "magnetic_order": "none"}, "notes_on_the_results": {"notes": ["VASP then ran DD-RSH-CAM on five of the defect's structures and on the perfect cell, with the atoms held. Those are the states that were stable in r²SCAN or might become so, with any other spin that lay lowest in PBEsol but that neither of the two could hold, and the hybrid hasn't tested any other charge. The valence-band top is the perfect cell's highest level, moved by r²SCAN's step from its k-point to the true top, and the gap of 8.9 eV is DD-RSH-CAM's by our DFT code. DD-RSH-CAM's share of exact exchange falls from 100% at short range to 33% at long range, which is the inverse of the crystal's electronic permittivity, and is half way between at 0.3 Å.", "At a charge of −1 it was run only without spin, between two states that have spin. So a lower state there may have been missed, and the level that skips it isn't settled.", "As the Fermi level rises through the gap, the defect's charge seems to go from +1 to 0, then −2, then −3. (+1/0) lies 6.63 eV above the valence-band top and 2.26 eV below the conduction-band bottom. (0/−2) isn't settled, and came out 7.74 eV above the valence-band top and 1.15 eV below the conduction-band bottom. It takes more than one electron at once (negative U), and there the charge −1 lies 0.10 eV higher. (−2/−3) lies 8.10 eV above the valence-band top and 0.79 eV below the conduction-band bottom.", "Counting from the valence-band top, the study from r²SCAN's energies, in HSE06's gap of 6.8 eV, has (+1/0) at 5.29 eV; (0/−1) at 5.97 eV; (−1/−2) at 6.17 eV; (−2/−3) at 6.23 eV. That puts (+1/0) 1.53 eV, (0/−1) 0.85 eV, (−1/−2) 0.65 eV and (−2/−3) 0.59 eV below HSE06's conduction-band bottom.", "At a charge of +1, it has 6 O at 2.11 Å, where Y had 6 O at 2.26 Å. At a charge of 0, with one unpaired electron and 93% of the atoms' spin on one Zr, it has 6 O at 2.16 to 2.26 Å, where Y had 6 O at 2.26 Å. At a charge of −2, with one unpaired electron and 92% of the atoms' spin on one Zr, it has 6 O at 2.16 to 2.24 Å, where Y had 6 O at 2.26 Å. At a charge of −3, it has 6 O at 2.11 to 2.34 Å and 1 B at 2.37 Å, where Y had 6 O at 2.26 Å, and lies 0.3 Å off the site.", "In the study in r²SCAN, the last electron at a charge of −3 is bound hardly more deeply, if at all, than one that traps itself in the perfect crystal, which gains 1.00 eV with its self-interaction avoided. So it may belong or pass to the host, and that charge may not be stable. In our tests on nine oxides of Zn, Cd or main-group metals, DD-RSH-CAM's gap was always wider than the measured one, by 0.7 eV on average. So this gap may be too wide, and levels may lie nearer one edge or both than is given."]}, "run_times": {"this_property": ["Our DFT code, r²SCAN DFPT permittivity and Born charges with their ground state (32 atoms, 3×3×3 k-mesh, further k-points of its own for the field's response): 17 s on 16 vCPUs (AMD EPYC).", "Our DFT code, RPA@r²SCAN dielectric matrix at one q-point with its ground state (32 atoms, 1 k-point, 1,619 empty bands, 150 eV screening cutoff): 26 s on 16 vCPUs (Intel Xeon).", "Our DFT code, DD-RSH-CAM single point (32 atoms, 3×3×3 k-mesh): 89 s on 16 vCPUs (Intel Xeon).", "Our DFT code, DD-RSH-CAM's screened stand-in single point with band energies (32 atoms, 3×3×3 k-mesh, bands at 1 k-point): 57 s on 16 vCPUs (AMD EPYC).", "Our DFT code, r²SCAN single point (32 atoms, 3×3×3 k-mesh): 13 s on 4 vCPUs (AMD EPYC).", "Our DFT code, HSE06 single point with band energies (32 atoms, 3×3×3 k-mesh, bands at 1 k-point): 1.7 min on 16 vCPUs (Intel Xeon).", "Our DFT code, r²SCAN single point with band energies (32 atoms, 4×4×4 k-mesh, bands at 4 k-points): 12 s on 16 vCPUs (Intel Xeon).", "Our DFT code, r²SCAN DFPT Γ-point phonons, permittivity and Born charges with their ground state (32 atoms, 3×3×3 k-mesh, further k-points of its own for the field's response): 59 s on 16 vCPUs (AMD EPYC).", "pydefect, finite-size charge corrections, 24 runs: 2 to 3 s each on 4 vCPUs, summing to 53 s.", "Its runs, timed or not, include those on the perfect crystal, and the semilocal search for the defect's structures."]}}